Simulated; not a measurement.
{"formula": "Y4Mg3Pd", "space_group": "P4/mmm", "property": "magnetic moments under pressure", "method": {"name": "r²SCAN, from cells of slightly less and more volume with the shape and atoms relaxed, at 0 K", "program": "dft", "known_error": "In our tests of r²SCAN on three strongly magnetic metals, the net moment's fall with pressure was within 12% of the measured one in two of them, but three times too small in YFe₂, and in 29 crystals whose d ln m/d ln V was 1 or more, another meta-GGA found no magnetic order in half, and typically differed by a factor of two in the rest."}, "caution": "The crystal's structure or ground state is in some doubt; see the notes after the results.", "structure": {"cell": {"a": 3.672, "c": 15.348}, "sites": [["Y", "2g", 0, 0, 0.1304], ["Y", "2g", 0, 0, 0.3932], ["Mg", "1c", 0.5, 0.5, 0], ["Mg", "2h", 0.5, 0.5, 0.2589], ["Pd", "1d", 0.5, 0.5, 0.5]], "relaxed_in": "r²SCAN", "starting_structure": "a calculated one from the Alexandria database"}, "values": {"log_moment_slope_with_log_volume": 1.22, "hydrostatic_bulk_modulus_GPa": 50.3}, "ground_state": {"method": "r²SCAN", "program": "dft", "energy_above_hull_meV_per_atom": 27, "magnetic_order": "antiferromagnetic", "kind_of_order_is_decided_in_this_method": false}, "notes_on_the_results": {"notes": ["With 2% less and more volume (steps of 0.02 in ln V), and the shape and atoms relaxed, in the same magnetic order, the pressure changes by +1.04 and −0.97 GPa, which is a bulk modulus of 50.3 GPa. Each 1% of volume changes a by 0.22% and c by 0.56%.", "The integral of the spin density's size, which is 0.10 μB per atom, changes by −2.50% when squeezed and by +2.37% when stretched, so d ln m/d ln V is 1.22.", "The remaining notes are on the crystal's structure and ground state.", "The magnetic order is undecided, since the lowest states are too close to rank with confidence. Only some starts reach its moments, and DFT often gives such a metal moments that the real one lacks, so this one's may not be real."]}, "run_times": {"this_property": ["r²SCAN relaxation in a fixed cell, 5 runs (8 atoms, 484 k-points, spin-polarised): from 25 s (1 step) to 52 s (4 steps) on 16 vCPUs (Intel Xeon), summing to 3.1 min."]}}